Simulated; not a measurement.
{"formula": "TbVO4", "space_group": "I4_1/amd", "property": "relaxed structure and ground state", "method": {"name": "PBE+U (U = 2.4 eV on V)", "program": "our DFT code", "in_general": "The crystal is relaxed with density functional theory in our DFT code, a plane-wave PAW code, using PBE+U, with spin. That is PBE, a GGA functional, with Dudarev's U of 2.4 eV on V, 2.8 eV on Cr, 3.9 eV on Mn, 3.5 eV on Fe, 3.32 eV on Co, 6.2 eV on Ni, 4.38 eV on Mo and 6.2 eV on W. DFT starts from a learned potential's guess (PET-MAD or PET-OMat) where that lies near the starting structure, and from the starting structure too where the guess goes far. A few collinear magnetic orders are tried wherever a moment survives, and the relaxation keeps the starting symmetry unless such an order, or an order of the orbitals, lowers it. All this is at 0 K, for perfectly ordered crystals, without zero-point energy, spin–orbit coupling or long-range dispersion forces. Each U acts on the metal's d orbitals, made orthogonal to its neighbours' orbitals. The values are those that Wang et al. use (2021, Sci. Rep. 11, 15496), but we refitted V's, Cr's and Fe's to measured enthalpies, since theirs act on other orbitals and are too strong on these. With a U the d electrons can settle in several states. So where a magnetic ion's electrons have a choice of orbitals, or a magnet has little or no gap, our DFT code searches for the lowest state within the cell. Where its orbitals have less symmetry than the crystal, the atoms are free to follow.", "caveats": ["Holding 4f in the core leaves false steps in formation energy. Beyond La's own error against measurement, our sesquioxides in plain PBE are bound too weakly by 0.5 eV for each Pr, 0.3 for Nd and 0.2 for Sm or Lu, while Gd to Tm lie within 0.1.", "The steps are smaller in halides and alloys. The energy above competing phases mostly cancels these steps. A frozen 4f shell overstates the lanthanides' contraction. In our r²SCAN tests against measured cells, insulators' volumes were typically 2% too large with Pr or Nd and 1 to 2% too small with Dy to Tm, against 0.5% too large with Y, La or Lu.", "Tb's filled 4f level can really lie above the anions' bands, and narrow the gap greatly. Tb₂O₃'s measured optical gap is 3.8 eV (quoted by Gillen et al., arXiv:1208.0503), while in our test HSE06 gave 5.1 with that shell frozen.", "The reference energies of O₂, F₂, Cl₂ and each metal with a U, and most values of U, were fitted to measured formation enthalpies, which may have included this crystal's.", "Our PAW files hold the 4f electrons of Tb in the core, as those of a trivalent ion, so its 4f moments and levels are left out unless a method treats that shell by name."]}, "notes": ["Tb is calculated as trivalent, with its 4f electrons held in the core, so their moment and levels are left out. Its PAW file is pslibrary's, regenerated by Quantum ESPRESSO 7.5's atomic code with an added f projector that was set by agreement with VASP."], "structure": {"origin_choice": 2, "cell": {"a": 7.227, "c": 6.337}, "sites": [["Tb", "4a", 0, 0.75, 0.125], ["V", "4b", 0, 0.25, 0.375], ["O", "16h", 0, 0.067, 0.2012]], "relaxed_in": "PBE+U (U = 2.4 eV on V)", "starting_structure": "a measured one from the Crystallography Open Database", "before_relaxation": {"space_group": "I4_1/amd", "origin_choice": 2, "cell": {"a": 7.177, "c": 6.329}, "sites": [["Tb", "4a", 0, 0.75, 0.125], ["V", "4b", 0, 0.25, 0.375], ["O", "16h", 0, 0.065, 0.201]]}}, "values": {"volume_Å3_per_atom": 13.79, "density_g_per_cm3": 5.5, "formation_energy_eV_per_atom": -3.194, "band_gap_eV": 2.98, "least_direct_gap_eV": 2.98, "magnetic_order_without_4f_moments": "none"}, "measured": ["Measured at an unlisted temperature: a = 7.177 Å and c = 6.329 Å (Fuess and Kallel, Journal of Solid State Chemistry 5, 11, 1972; COD 1526059). The relaxed volume is 1.5% larger. In the measured cell, the relaxed fractional coordinates put every atom within 0.02 Å of its measured place."], "notes_on_the_results": {"notes": ["Relaxed TbVO₄: space group I4_1/amd, 12 atoms in the primitive cell, 13.79 Å³ per atom, 5.50 g/cm³", "Neighbours: Tb has 8 O (4 at 2.34 and 4 at 2.45 Å) [distorted TbO₈ triangular dodecahedron]. V has 4 O at 1.72 Å [VO₄ tetrahedron, angles 100 to 114°]. O has 1 V at 1.72 Å and 2 Tb at 2.34 and 2.45 Å. The shortest Tb–V distance is 3.17 Å, Tb–Tb 3.95 Å and V–V 3.95 Å.", "Formation energy: −3.194 eV per atom, from hcp Tb (space group P6_3/mmc), V's fitted energy and O₂'s fitted energy.", "Holding 4f in the core leaves false steps in formation energy. Beyond La's own error against measurement, our sesquioxides in plain PBE are bound too weakly by 0.5 eV for each Pr, 0.3 for Nd and 0.2 for Sm or Lu, while Gd to Tm lie within 0.1. The steps are smaller in halides and alloys. The energy above competing phases mostly cancels these steps. A frozen 4f shell overstates the lanthanides' contraction. In our r²SCAN tests against measured cells, insulators' volumes were typically 2% too large with Pr or Nd and 1 to 2% too small with Dy to Tm, against 0.5% too large with Y, La or Lu. Tb's filled 4f level can really lie above the anions' bands, and narrow the gap greatly. Tb₂O₃'s measured optical gap is 3.8 eV (quoted by Gillen et al., arXiv:1208.0503), while in our test HSE06 gave 5.1 with that shell frozen.", "Magnetism: no moments survive from a start with parallel spins. Tb's 4f moment is left out, since its 4f electrons are held in the core.", "Occupations of the d shells' natural orbitals, out of 1 for each spin, with U = 2.4 eV on V: V, 0.36 × 2, 0.34, 0.30, 0.28 in both spins.", "Band gap (PBE+U): 2.98 eV, direct, at Γ."]}, "run_times": {"this_calculation": ["Our DFT code, PBE+U single point, 2 runs (12 atoms): 7 s (4×4×4 k-mesh, spin-polarised) and 13 s (6×6×6 k-mesh) on 4 vCPUs.", "Our DFT code, PBE+U relaxation (12 atoms, 4×4×4 k-mesh, 7 steps): 18 s on 4 vCPUs (AMD EPYC).", "Our DFT code, PBE+U single point with band energies, 2 runs (12 atoms, 6×6×6 k-mesh): 6 s (bands at 9 k-points) and 7 s (bands at 60 k-points) on 4 vCPUs (AMD EPYC).", "Together these used 3.4 vCPU-minutes."]}}